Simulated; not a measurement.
{"formula": "CaNiAl5", "space_group": "P4/mmm", "property": "orbital make-up of the electronic states", "method": {"name": "r²SCAN, with Löwdin's projections of the states", "program": "our DFT code", "known_error": "In our tests on 61 crystals, our DFT code and VASP agreed within 0.05 eV on a centre and 1 point on a share nine times in ten, but another choice of orbitals often changes a share by 10 to 60% of itself, and typically moves a centre by 0.1 eV, or by 0.3 for an early metal's d and 0.7 for a metal's p."}, "notes": ["Our DFT code projects the states on free atoms' orbitals, made orthogonal by Löwdin's method, and our own script averages over energy, so counts and shares are approximate.", "A shell's centre is the mean energy of the middle 80% of its filled states, over all its element's atoms, and its marks are the means around their 10% and 90% points. Its count includes its share of the bonds, so a formally empty shell has one too.", "Energies are from the Fermi level, and states are counted down to −12 eV, or −17 for Al 3p. A shell may have gaps between its marks, so its centre is a mean and needn't be a level. Weight in a distant band can pull a mark far out, and the centre too.", "Densities of states are of both spins, and are converged to about 5%, except beside narrow peaks and in dips. Those at the Fermi level are averaged over about 0.1 eV, so beside a steep edge they take in its tail.", "The rest of the states lies in shells that aren't named, such as most elements' outer s, or in no orbital, as between the atoms. Most metals' empty p shells aren't projected on, so their neighbours' counts and shares take in part of that weight.", "The empty d shell of Ca is projected on for the shares, and not for the counts.", "The d shell of Ca is wide enough to take in part of the neighbours' states, so its weight at the Fermi level can be too high."], "structure": {"cell": {"a": 4.213, "c": 6.806}, "sites": [["Ca", "1a", 0, 0, 0], ["Ni", "1b", 0, 0, 0.5], ["Al", "1c", 0.5, 0.5, 0], ["Al", "4i", 0, 0.5, 0.307]], "relaxed_in": "r²SCAN", "starting_structure": "a calculated one from the Alexandria database"}, "values": {"filled_shells": {"Ni 3d": {"electrons_per_atom": 8.9, "centre_eV": -2.74, "lower_mark_eV": -3.8, "upper_mark_eV": -1.6}, "Al 3p": {"electrons_per_atom": 2.3, "centre_eV": -3.29, "lower_mark_eV": -7.2, "upper_mark_eV": -0.8}}, "states_at_the_fermi_level_per_eV_per_atom": 0.27, "mean_states_per_eV_per_atom_in_ranges_from_the_fermi_level": {"−1.5 to 0 eV": 0.37, "−0.3 to 0 eV": 0.28, "0 to 0.3 eV": 0.28, "0 to 1.5 eV": 0.35}, "shares_at_the_fermi_level_percent": {"Al 3p": 56, "Ca 3d": 16, "Ni 3d": 14, "the rest": 14}, "states_at_the_fermi_level_per_eV_per_atom_of_its_element": {"Ca 3d": 0.3, "Ni 3d": 0.26, "Al 3p": 0.21}}, "ground_state": {"method": "r²SCAN", "program": "our DFT code", "energy_above_hull_meV_per_atom": 77, "magnetic_order": "none"}, "notes_on_the_results": {"notes": ["Within 1.5 eV of the Fermi level the density of states, per eV and atom and averaged over about 0.1 eV, is highest (0.53) at +1.25 eV. Within 1.5 eV of the Fermi level it is lowest (0.25) at +0.85 eV."]}, "run_times": {"this_property": ["Our DFT code, r²SCAN single point with density of states, 2 runs (7 atoms, 405 k-points, 2,560-point k-mesh for the density of states): 22 to 24 s each on 4 vCPUs (AMD EPYC).", "Of these, the runs added for the analysis of the shells (methods run: r²SCAN) used 88 vCPU-seconds.", "Of these, the runs added for the analysis of the Fermi level (methods run: r²SCAN) used 96 vCPU-seconds.", "A calculation may also rest on runs that weren't added for it."]}}